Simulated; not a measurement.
{"formula": "Mg2ZnF6", "space_group": "Pnnm", "property": "large polarons", "method": {"name": "r²SCAN, by Fröhlich's model and Feynman's solution of it, from the band masses, the Born charges and the vibrations at Γ", "program": "dft", "known_error": "In our tests on six simple semiconductors and halides, the electrons' coupling lay within 20% of the value that follows from measurements in five (listed by Devreese, arXiv:cond-mat/0004497) and was half of it in CuCl (whose measured phonon we took from memory), and holes, edges of d or f bands and compounds of Pb, Bi or Po weren't tested."}, "notes": ["Masses are in electron masses, at the polar phonons' energy from each band edge, and α is the Fröhlich coupling. The model leaves out short-range forces, which can trap a carrier whatever its α.", "Here k is in the reciprocal vectors of the cell that is given.", "The remaining notes are on the crystal's structure and ground state.", "The gap of a halide in r²SCAN is typically 25 to 35% too narrow, by our tests."], "values": {"electron_frohlich_coupling": 3.28, "electron_polaron_binding_meV": 216, "electron_polaron_mass_m_e": 1.1, "hole_frohlich_coupling": 15.4, "hole_polaron_binding_meV": null, "hole_polaron_mass_m_e": null, "mean_longitudinal_polar_phonon_meV": 63}, "structure": {"cell": {"a": 4.604, "b": 5.205, "c": 8.642}, "sites": [["Mg", "4e", 0, 0, 0.1838], ["Zn", "2c", 0, 0.5, 0], ["F", "4g", 0.2016, 0.1639, 0], ["F", "8h", 0.2352, 0.6731, 0.1721]], "relaxed_in": "r²SCAN", "starting_structure": "a calculated one from the Alexandria database"}, "ground_state": {"method": "r²SCAN", "program": "dft", "energy_above_hull_meV_per_atom": 45, "magnetic_order": "none"}, "notes_on_the_results": {"notes": ["ε∞ is 2.05 and ε₀ is 5.21, and 1/ε∞ − 1/ε₀, as a mean over directions, is 0.296. The longitudinal polar modes that screen most lie between 36 and 72 meV.", "Electrons, at Γ: the conductivity mass is 0.56, and α uses ⟨√m⟩² = 0.56. Summed over the polar modes, α is 3.28, and with a mean phonon of 63 meV the length √(ħ/2mω) is 10.4 Å. The polaron is bound by 216 meV, and its mass is 1.1.", "Holes, at the zone-boundary point k = (0.5, 0, 0.5): the conductivity mass is 9.6, and α uses ⟨√m⟩² = 12, over 2 bands. Summed over the polar modes, α is 15.37, and with a mean phonon of 63 meV the length √(ħ/2mω) is 2.2 Å. The polaron is bound by 1750 meV, and its mass is 23000. With the band's anisotropy, the coupling is taken to add to the polaron's mass as α = 19.32 would in a round band. The bands' mixing, which is left out, would make the polaron heavier. By direction and band, the masses run from about 3.3 to 63 or more, so one mass stands for them only roughly. The polaron's binding and mass count as no value, since so strongly coupled a carrier may well trap itself and hop, which a large polaron's model doesn't describe."]}, "run_times": {"this_property": ["r²SCAN DFPT Γ-point phonons, permittivity and Born charges with their ground state (18 atoms, 48 k-points, further k-points of its own for the field's response): 21 s on 16 vCPUs (AMD EPYC).", "r²SCAN single point with band energies, 2 runs (18 atoms, 48 k-points, bands at 56 k-points): 4 to 6 s each on 16 vCPUs (AMD EPYC).", "Together these used 8.3 vCPU-minutes."]}}